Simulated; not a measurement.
{"formula": "HfZr2", "space_group": "Cmcm", "property": "plasma frequency and Fermi velocity", "method": {"name": "r²SCAN", "program": "The DFT code and BoltzTraP2 26.3.1", "known_error": "In our tests on 28 metals, its plasma frequencies missed the measured ones by 13% in the median and were mostly too high, most of all in the magnets Fe and FeSn, at 1.7 and 2.6 times the measured."}, "notes": ["BoltzTraP2 interpolated the bands from 1630 irreducible k-points. The sums over the Fermi surface are at 300 K, without spin–orbit coupling. The plasma frequency is Drude's, unscreened. All electrons are taken to have one mean free path λ, which isn't calculated. Correlations that make electrons heavier are left out."], "structure": {"cell": {"a": 9.7, "b": 5.598, "c": 5.11}, "sites": [["Hf", "4c", 0, 0.1638, 0.25], ["Zr", "8g", 0.165, 0.6687, 0.25]], "relaxed_in": "r²SCAN", "starting_structure": "a calculated one from the Open Quantum Materials Database"}, "values": {"plasma_frequency_eV": 3.64, "rms_fermi_velocity_1e5_m_per_s": 4.07, "resistivity_times_mean_free_path_1e-16_ohm_m2": 16.0, "lowest_plasma_frequency_eV": 3.44, "highest_plasma_frequency_eV": 3.97, "resistivity_times_mean_free_path_along_best_axis_1e-16_ohm_m2": 12.3, "resistivity_times_mean_free_path_along_worst_axis_1e-16_ohm_m2": 19.0}, "ground_state": {"method": "r²SCAN", "program": "dft", "energy_above_hull_meV_per_atom": 42, "magnetic_order": "none"}, "notes_on_the_results": {"notes": ["The plasma frequency is 3.97 eV along c, 3.46 along a and 3.44 along b, with a root mean square of 3.64. On their own k-mesh, these sums have 0.71 states per eV and atom at the Fermi level.", "The resistivity times λ is 12.3 × 10⁻¹⁶ Ω m² along c, 18.8 along a and 19.0 along b, with a harmonic mean of 16.0.", "The remaining notes are on the crystal's structure and ground state.", "The crystal lies 42 meV per atom above another structure of this formula, one from OQMD in space group P6/mmm."]}, "run_times": {"this_property": ["r²SCAN single point with band energies (6 atoms, 336 k-points, bands at 100 k-points): 28 s on 4 vCPUs (Intel Xeon).", "r²SCAN single point with band energies, 6 runs (6 atoms, 336 k-points): from 14 s (bands at 258 k-points) to 31 s (bands at 1,630 k-points) on 16 vCPUs (Intel Xeon), summing to 2.0 min.", "BoltzTraP2, band interpolation and Boltzmann transport, 4 runs (6 atoms): from 4 s (7 bands, 100 irreducible k-points) to 19 s (8 bands, 1,630 irreducible k-points) on 4 vCPUs (AMD EPYC), summing to 35 s.", "Together these used 37 vCPU-minutes."]}}